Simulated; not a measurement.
{"formula": "K3PaTa2O9", "space_group": "P-3m1", "property": "effective masses", "method": {"name": "r²SCAN without spin–orbit coupling or phonons, as the bare bands' conductivity masses, averaged over each edge's carriers at 300 K", "program": "The DFT code and BoltzTraP2 26.3.1", "known_error": "We have no test on f bands, whose masses depend strongly on the functional."}, "notes": ["A carrier's mass is the harmonic mean over directions.", "The distance to the next band is the least at one k-point, among the states within 0.1 eV of the edge.", "In reality an actinide's 5f bands are much changed by spin–orbit coupling and by correlation, which are left out, so the figures for any edge that is made of them are only a rough guide.", "The remaining notes are on the crystal's structure and ground state.", "Few compounds of Pa have been made, so a missing competing phase is likelier than usual.", "Where empty 5f levels set the gap, that in r²SCAN can be far narrower than a hybrid functional's, and we haven't tested it against measurement.", "With spin–orbit coupling a gap in r²SCAN is usually too narrow, so it needn't be nearer the real one than the gap without."], "structure": {"cell": {"a": 5.807, "c": 7.142}, "sites": [["K", "1a", 0, 0, 0], ["K", "2d", "1/3", "2/3", 0.3303], ["Pa", "1b", 0, 0, 0.5], ["Ta", "2d", "1/3", "2/3", 0.8443], ["O", "3e", 0.5, 0, 0], ["O", "6i", 0.1744, 0.8256, 0.6794]], "relaxed_in": "r²SCAN", "starting_structure": "a calculated one from the Alexandria database"}, "values": {"electron_mass_mₑ": 1.8, "electron_masses_by_direction_mₑ": {"in the ab plane": 1.4, "along c": 5.3}, "electron_density_of_states_mass_mₑ": 4.0, "effective_density_of_conduction_states_at_300_K_per_cm3": 2e+20, "conduction_bottom_at": "Γ", "distance_to_the_next_conduction_band_eV": 0.0, "hole_mass_mₑ": 2.1, "hole_masses_by_direction_mₑ": {"in the ab plane": 2.1, "along c": 2.1}, "hole_density_of_states_mass_mₑ": 8.3, "effective_density_of_valence_states_at_300_K_per_cm3": 6e+20, "valence_top_at": "A", "distance_to_the_next_valence_band_eV": 0.0}, "ground_state": {"method": "r²SCAN", "program": "dft", "energy_above_hull_meV_per_atom": 11, "magnetic_order": "none"}, "notes_on_the_results": {"notes": ["Three bands meet at the valence top, to within 5 meV."]}, "run_times": {"this_property": ["r²SCAN single point with band energies (15 atoms, 4×4×4 k-mesh, bands at 38 k-points): 15 s on 4 vCPUs (Intel Xeon).", "r²SCAN single point with band energies, 5 runs (15 atoms, 4×4×4 k-mesh): from 5 s (bands at 229 k-points) to 15 s (bands at 257 k-points) on 16 vCPUs, summing to 46 s.", "BoltzTraP2, band interpolation and Boltzmann transport (15 atoms, 8 bands, 739 irreducible k-points): 23 s on 4 vCPUs (Intel Xeon).", "Together these used 15 vCPU-minutes."]}}